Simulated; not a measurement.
{"formula": "BiCrTiO6", "space_group": "P4_2nm", "property": "lattice thermal conductivity", "of": {"temperature_K": 600}, "method": {"name": "the phonons' Boltzmann equation with three-phonon, four-phonon and isotope scattering but none by spins, and wave-like tunnelling between branches, on forces from r²SCAN+U", "program": "The DFT code, phono3py 4.13 and FourPhonon 1.3, with our own scripts for the force constants", "known_error": "In our test of r²SCAN near 300 K on 44 crystals that are bonded in three dimensions, it lay typically 13% above single crystals' measured values and 50% above polycrystals', and one in ten was off by a factor of 2. None of those was a metal or a magnet, or held hydrogen."}, "notes": ["The crystal is taken as perfectly ordered, and any mixing of its elements on one kind of site, as in a solid solution, would usually lower the conductivity, and greatly if their masses differ widely.", "The conductivity is a mean over directions, for the perfect lattice as it is at 0 K, whether or not that survives to this temperature.", "The force constants were fitted to the forces in 78 randomly displaced supercells, with Born charges found by perturbation theory with PBEsol+U, on the crystal as relaxed in that, with a U of 2.8 eV on Cr.", "The forces are those of the antiferromagnetic state that was calculated, at 0 K. Heat that the spins carry is left out, and so is their scattering of phonons. That scattering would lower the lattice's part, above all where the spins are disordered. In our test at 300 K, MnF₂, MnO and MnTe, and NiO and Fe₂O₃ with a U, came out at 0.7 to 1.4 times their measured conductivities, but Cr₂O₃ at 3.4 times.", "The strongest bonds set the cubic forces' share, which says little of a loosely held atom.", "The carriers' medians are weighted by the heat that each mode carries, and that of the free path needn't be the product of the other two. These medians follow whichever modes still carry the heat, so more scattering can raise them.", "Branches are counted from the lowest at each wavevector.", "The phonons' mesh has 405 wavevectors, and a listed mode's share of the heat is that of all its equivalent wavevectors together. The modes nearest Γ also stand for the longer waves that the mesh misses, so their shares, and those of the lowest frequencies, depend on the mesh.", "Tunnelling between branches is in the conductivity, and is left out of the shares of the heat and of the medians.", "The heat capacity and the diffusivity too are the vibrations' alone.", "Wavevectors q are in the reciprocal axes of the conventional cell.", "The vibrations are calculated without spin–orbit coupling, which can shift them with such heavy atoms.", "The remaining notes are on the crystal's structure and ground state.", "In our tests on oxides, the gap in r²SCAN with a U missed measured ones by 0.5 eV on average, and was about as often too wide as too narrow.", "r²SCAN+U can choose the wrong magnetic order, or give one to a crystal that really has none."], "values": {"conductivity_W_per_m_K": 4.7, "conductivity_by_axis_W_per_m_K": {"a": 4.5, "b": 4.5, "c": 5.0}, "isotopically_pure_conductivity_W_per_m_K": 4.7, "conductivity_in_100_nm_grains_W_per_m_K": 3.5, "conductivity_by_axis_within_one_100_nm_grain_W_per_m_K": {"a": 3.5, "b": 3.5, "c": 3.5}, "frequency_below_which_heat_is_carried_in_100_nm_grains_cm-1": {"50%": 84, "90%": 274}, "percent_of_heat_by_the_lowest_three_branches_in_100_nm_grains": 58, "lattice_thermal_diffusivity_mm2_per_s": 1.4, "isochoric_heat_capacity_MJ_per_m3_K": 3.37, "heat_carriers": {"median_free_path_nm": 25, "median_speed_km_per_s": 3.2, "median_lifetime_ps": 6.9, "percent_of_heat_capacity_that_carries_half_the_heat": 0.53}, "frequency_below_which_heat_is_carried_cm-1": {"50%": 63, "90%": 232}, "percent_of_heat_by_frequency_cm-1": {"0 to 50": 31, "50 to 100": 41, "100 to 150": 12, "150 to 200": 4, "200 to 250": 3, "250 to 300": 5, "over 300": 4}, "percent_of_heat_by_branch": {"1": 30, "2": 19, "3": 20, "4": 3, "5": 9, "6": 2, "7 to 54": 17}, "modes_that_carry_the_most_heat": [{"branch": 3, "at": "q = (0, 0, 1/5)", "equivalent_wavevectors": 2, "frequency_cm-1": 57, "speed_km_per_s": 7.7, "lifetime_ps": 30, "percent_of_heat": 7.3}, {"branch": 1, "at": "q = (1/9, 0, 0)", "equivalent_wavevectors": 4, "frequency_cm-1": 30, "speed_km_per_s": 3.7, "lifetime_ps": 44, "percent_of_heat": 5.9}, {"branch": 3, "at": "q = (1/9, 0, 0)", "equivalent_wavevectors": 4, "frequency_cm-1": 47, "speed_km_per_s": 5.7, "lifetime_ps": 13, "percent_of_heat": 4.0}, {"branch": 1, "at": "q = (1/9, 0, 1/5)", "equivalent_wavevectors": 8, "frequency_cm-1": 38, "speed_km_per_s": 3.4, "lifetime_ps": 22, "percent_of_heat": 3.9}, {"branch": 2, "at": "q = (1/9, 1/9, 0)", "equivalent_wavevectors": 4, "frequency_cm-1": 42, "speed_km_per_s": 3.5, "lifetime_ps": 29, "percent_of_heat": 2.9}, {"branch": 1, "at": "q = (1/9, 1/9, 1/5)", "equivalent_wavevectors": 8, "frequency_cm-1": 37, "speed_km_per_s": 2.9, "lifetime_ps": 23, "percent_of_heat": 2.7}, {"branch": 2, "at": "q = (1/9, 0, 1/5)", "equivalent_wavevectors": 8, "frequency_cm-1": 49, "speed_km_per_s": 4.5, "lifetime_ps": 8.2, "percent_of_heat": 2.6}, {"branch": 1, "at": "q = (1/9, 1/9, 0)", "equivalent_wavevectors": 4, "frequency_cm-1": 27, "speed_km_per_s": 2.4, "lifetime_ps": 54, "percent_of_heat": 2.4}], "heat_capacity_weighted_anharmonic_linewidth_percent_of_frequency": 3.8, "cubic_forces_at_classical_thermal_displacements_percent_of_harmonic": 20, "four_phonon_percent_of_heat_carrying_phonons_scattering": 8, "tunnelling_percent_of_conductivity": 15}, "structure": {"cell": {"a": 4.688, "c": 9.299}, "sites": [["Bi", "2a", 0, 0, 0], ["Cr", "2a", 0, 0, 0.3331], ["Ti", "2a", 0, 0, 0.6646], ["O", "4c", 0.1829, 0.1829, 0.5024], ["O", "4c", 0.1995, 0.1995, 0.8241], ["O", "4c", 0.2002, 0.2002, 0.1754]], "relaxed_in": "r²SCAN+U (U = 1 eV on Cr and 1.4 eV on Ti)", "starting_structure": "a calculated one from the Alexandria database"}, "ground_state": {"method": "r²SCAN+U", "program": "dft", "energy_above_hull_meV_per_atom": 96, "magnetic_order": "antiferromagnetic"}, "notes_on_the_results": {"notes": ["The conductivity would be 8% higher without four-phonon scattering, and unchanged in the relaxation-time approximation.", "Our own correction for the longest sound waves, which phono3py's mesh samples poorly, gives 14% of the conductivity.", "The grains' walls are taken to scatter every phonon. The conductivity in grains includes 0.68 W/(m K) of tunnelling, which was calculated again with the walls' scattering added to the modes' widths. The values by axis within one grain include tunnelling.", "Tunnelling isn't calculated again for the mean values without four-phonon scattering and with one isotope of each element, but is held at 0.68 W/(m K).", "By the fitted force constants, the lowest optical mode at Γ is 75 cm⁻¹, moving the atoms mostly perpendicular to c, with 80% of its kinetic energy on Bi and 15% on Ti; and the lowest mode of the waves that double the cell, at Z, is 57 cm⁻¹, moving the atoms mostly perpendicular to c, with 71% of its kinetic energy on Bi, 12% on O and 10% on Ti. A mode can be low because its atoms are heavy, so these shares needn't show which atom is held most loosely.", "A separate calculation of its harmonic spectrum, by frozen waves, found no imaginary mode at its own wavevectors."]}, "run_times": {"this_property": ["Drawing of randomly displaced supercells: 2 s on 4 vCPUs (AMD EPYC).", "r²SCAN+U single point, 82 runs (spin-polarised): from 15 s (54 atoms, 12 k-points) to 2.3 min (90 atoms, 3×3×3 k-mesh) on 16 vCPUs (AMD EPYC), summing to 55 min.", "PBEsol+U single point, 8 runs (18 atoms, spin-polarised): from 12 s (32 k-points, light settings) to 39 s (192 k-points) on 4 vCPUs (AMD EPYC), summing to 2.5 min.", "PBEsol+U single point (18 atoms, 256 k-points, spin-polarised): 19 s on 16 vCPUs (AMD EPYC).", "PBEsol+U relaxation (18 atoms, 100 k-points, spin-polarised, 6 steps): 16 s on 16 vCPUs (AMD EPYC).", "PBEsol+U search for the lowest filling of the orbitals (18 atoms, 18 k-points, spin-polarised, light settings): 12 s on 4 vCPUs (AMD EPYC).", "PBEsol+U single point with band energies (18 atoms, 192 k-points, bands at 103 k-points, spin-polarised): 27 s on 16 vCPUs (AMD EPYC).", "PBEsol+U single point with band energies (18 atoms, 192 k-points, bands at 4 k-points, spin-polarised): 31 s on 4 vCPUs (AMD EPYC).", "PBEsol+U DFPT permittivity and Born charges with their ground state (18 atoms, 192 k-points, further k-points of its own for the field's response, spin-polarised): 96 s on 16 vCPUs (AMD EPYC).", "phono3py and FourPhonon, phonon Boltzmann transport with three-phonon scattering and randomly sampled four-phonon processes, after a fit of force constants to given forces (18 atoms, 405 three-phonon q-points): 4.9 min on 16 vCPUs (AMD EPYC).", "Together these used 17 vCPU-hours."]}}